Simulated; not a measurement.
{"formula": "Rb2Tl3NpO6", "space_group": "C2/m", "property": "spin–orbit splittings at the band edges", "method": {"name": "r²SCAN with spin–orbit coupling", "program": "dft", "known_error": "In our tests on 11 semiconductors with no atom heavier than tellurium, r²SCAN's split-off energies were typically 5% under the measured ones (in Carrier and Wei, arXiv:cond-mat/0403409), while its gaps are usually too narrow, and its spin splittings have had only one test against measurement (Sakano et al., arXiv:1205.3005)."}, "notes": ["The bands, and so the gap, were made self-consistent with spin–orbit coupling, with no atom moved.", "The crystal has an inversion, which with time reversal keeps every level twofold, so no band's spins are split.", "Coordinates of k are in the reciprocal axes of the conventional cell.", "The remaining notes are on the crystal's structure and ground state.", "Where empty 5f levels set the gap, that in r²SCAN can be far narrower than a hybrid functional's, and we haven't tested it against measurement.", "With spin–orbit coupling a gap in r²SCAN is usually too narrow, so it needn't be nearer the real one than the gap without."], "values": {"r²SCAN_gap_without_the_coupling_eV": 0.94, "r²SCAN_gap_with_the_coupling_eV": 0.82, "valence_top_at": "Γ", "conduction_bottom_at": "near k = (0.33, 0, −0.29)", "valence_spin_splitting_meV": 0, "valence_spin_splitting_coefficient_α_eV_Å": 0, "conduction_spin_splitting_meV": 0, "conduction_spin_splitting_coefficient_α_eV_Å": 0}, "structure": {"cell": {"a": 6.763, "b": 12.078, "c": 6.382, "beta": 108.83}, "sites": [["Rb", "4g", 0, 0.172, 0], ["Tl", "2c", 0, 0, 0.5], ["Tl", "4h", 0, 0.3515, 0.5], ["Np", "2b", 0, 0.5, 0], ["O", "4i", 0.3284, 0, 0.2379], ["O", "8j", 0.185, 0.3858, 0.1765]], "relaxed_in": "r²SCAN", "starting_structure": "a calculated one from the Alexandria database"}, "ground_state": {"method": "r²SCAN", "program": "dft", "energy_above_hull_meV_per_atom": 67, "magnetic_order": "none"}, "notes_on_the_results": {"notes": ["Without the coupling, the conduction edge at the zone-boundary point k = (0, 1, 0) has three levels within 866 meV. With it, the second pair of levels there lies 922 meV higher than the first, and the third 1.15 eV higher. The closest fit to one threefold level has a split-off energy of 583 meV. That doesn't count as a value, since they may be unrelated f levels of Np.", "Without the coupling, the valence edge isn't a threefold level that lies clear of the other bands, so it gets no split-off energy."]}, "run_times": {"this_property": ["r²SCAN+SOC single point with band energies (12 atoms, 80 k-points, with a search for the band edges over many further k-points): 2.0 min on 16 vCPUs (AMD EPYC)."]}}